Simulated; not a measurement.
{"film": "amorphous In–Ga–Zn oxide (In:Ga:Zn = 2:3:1)", "defect": "one added H", "method": "Plane-wave PAW DFT in VASP 6.6.1, with the potentials In_d, Ga_d_GW, Zn, O and H, at 450 eV, in a periodic amorphous cell of about 72 metal atoms, made self-consistent at the one k-point (¼, ¼, ¼). Each run begins with a rough one in PBEsol, which in a charged cell gives a BRMIX warning, as it starts from neutral atoms. Every run is a single point at a structure that r²SCAN relaxed in our DFT code, in a cell that a learned potential had quenched. A defect's structure is a minimum from a search about one site. It needn't be the lowest there, nor its charge the stable one. The cell has one defect for about 100 O, and a uniform background cancels any charge. Its O are matched to the perfect film's by the least movement, which also names any vacant site, and a distance from the defect is from the nearest of that site and its H. r²SCAN and LAK are meta-GGAs, and HSE06 is a screened hybrid. A quadrupole coupling, as NMR sees it, is C_Q = eQV_zz/h, where V_zz is the largest principal value in size of the electric field gradient at the nucleus, with the atoms at rest and no spin. η is that tensor's asymmetry, from 0 to 1, and near 1 the sign of C_Q means little. Q is 2.85783 for ²H, −25.58 for ¹⁷O, 772 for ¹¹⁵In, 107 for ⁷¹Ga and 122 for ⁶⁷Zn, in mb (Pyykkö, Mol. Phys. 116, 1328, 2018), the last good to 8%. The cores are frozen, so their polarisation is left out. The atoms described are any H, any hydroxyl's O, the nearest metal to any H on metal and, where electrons are trapped, the nearby metal or pair of metals whose spheres gain most s electrons in r²SCAN. Beside an H, those must also match the metals that hold the electrons in our DFT code. If that leaves no O or no metal, the most changed one is added, which is that within 4 Å whose 1s level the defect moves most, up or down. In, Ga and Zn count as bonded to O within 2.65, 2.35 and 2.5 Å, and to H within 2.45, 2.2 and 2.25, and H to O within 1.3.", "film's_making": "The film is modelled by 8 cubic, periodic and stoichiometric cells of 174 atoms, with no surface and no hydrogen of their own. A learned potential cooled each from a melt, at 10 K/ps from 1,900 to 700 K, at no pressure. r²SCAN relaxed the cells to zero pressure, though a cube keeps a shear stress of about 1 GPa, and aged them: it put a vacancy (neutral, and +2) or a proton at each O, or a hydride beside each metal atom, relaxed, undid that and relaxed again, and kept any form that was over 0.04 eV lower with no O–O or metal–metal bond. A wider search can still find lower ones. A sputtered or ALD film isn't made so, and its structure may differ.", "known_errors": "Against PySCF's r²SCAN with all electrons in 11 small molecules, the gradients at In, Ga and Zn were on average 10 to 12% too small with the usual potentials, and 2 to 4% with semicore ones, which free the next s and p shells. With either they were about 4% too small at O, and 3% too large at H. In four cells of amorphous InGaZnO₄, semicore potentials raised In's by 10%, Ga's by 9% and Zn's by 4%. No value here is corrected for that. In five defects' cells with the usual potentials, a cutoff of 600 eV or four k-points moved an element's in r²SCAN by under 1% on average. No larger cell was tried, and no second code has repeated a film.", "lab_check": "Against seven measured couplings of Zn, Ga and O in crystalline oxides and hydroxides, r²SCAN's median miss was 20%, which misses our bar of 15%, LAK's 20% and HSE06's 18%. r²SCAN's were 20 to 26% too small at three Ga, 43% at the one Zn, and up to 17% too large at three O. With semicore potentials, which we tried afterwards, its median miss was 18%. We found none at In or H, or in a film.", "series": "Quadrupole couplings: added H atoms in amorphous In–Ga–Zn oxide (In:Ga:Zn = 2:3:1)", "cell": {"name": "cell 1, site 162", "atoms_with_no_defect": "In24 Ga36 Zn12 O102", "side_Å": 13.03, "film's_density_g/cm³": 5.81}, "charge": "−1", "hydrogen_is": "a hydroxyl", "atoms_within_4_Å_of_the_defect_or_described_below,_by_their_numbers_in_this_cell,_xyz_in_Å": "H 174: 0.00 0.00 0.00; O 110: 0.17 -0.79 0.60; O 166: -0.09 1.52 -0.61; Ga 45: -1.35 -1.84 1.02; In 15: 2.00 -0.27 1.55; Ga 43: -0.60 2.23 1.09; O 135: 2.51 0.60 -0.49; O 162: 0.98 1.56 1.97; O 125: -2.80 -0.84 0.50; Ga 27: 1.65 2.38 -0.64; O 88: 1.28 -1.90 -1.90; Ga 48: 2.19 -0.27 -2.08; Ga 24: 1.20 -2.96 -0.38; In 4: -0.86 1.62 -2.70; O 96: -0.59 -3.22 0.09; O 140: -1.42 -0.82 -2.87; O 154: 1.01 0.67 -3.12; O 128: -1.75 1.55 2.42; In 20: -3.16 -0.68 -1.74; O 105: 2.57 -2.51 0.78; O 163: -2.82 1.43 -2.01; Ga 28: -0.20 -2.18 -3.05; O 131: -1.42 -2.21 2.80; In 17: -1.05 4.72 0.50", "about_this_form": ["A wider search in r²SCAN has since found a lower form at this site and charge.", "In r²SCAN this form's highest filled level lies over the conduction edge or within 0.3 eV of it, so in a larger cell the band may take its electrons.", "Its H is bonded as at charge +1, and metals nearby trap the two further electrons. Except in Ga-rich films with no In, such forms nearly always lie over their site's form at +1 in HSE06, even with the Fermi level at the conduction edge."], "nuclei": [{"nucleus": "²H of atom 174", "is": "a hydroxyl's H", "neighbours_(and_how_many_O_each_metal_has)": "nearest O at 1.004 and 1.64 Å; its O has Ga at 1.90 Å (4 O), In at 2.12 Å (6 O)", "C_Q_MHz": {"r²SCAN": 0.18, "LAK": 0.177, "HSE06": 0.18}, "η": {"r²SCAN": 0.09, "LAK": 0.09, "HSE06": 0.08}}, {"nucleus": "¹⁷O of atom 110", "is": "a hydroxyl's O", "neighbours_(and_how_many_O_each_metal_has)": "Ga at 1.90 Å (4 O), In at 2.12 Å (6 O); H at 1.004 Å", "from_the_defect_Å": 1.0, "in_the_perfect_film": "Ga at 1.85 Å (4 O), Ga at 1.85 Å (4 O), In at 2.15 Å (6 O)", "moved_from_there_Å": 0.38, "in_the_perfect_film_in_r²SCAN": {"C_Q_MHz": 4.93, "η": 0.21}, "C_Q_MHz": {"r²SCAN": 5.98, "LAK": 5.84, "HSE06": 6.1}, "η": {"r²SCAN": 0.6, "LAK": 0.72, "HSE06": 0.56}}, {"nucleus": "¹¹⁵In of atom 17", "is": "a metal with a share of the trapped electrons", "neighbours": "O at 2.10, 2.14, 2.25 and 2.41 Å; nearest metal Ga at 2.60 Å", "from_the_defect_Å": 4.86, "in_the_perfect_film": "O at 2.09, 2.12, 2.13, 2.15 and 2.36 Å; nearest metal Ga at 3.18 Å", "moved_from_there_Å": 0.14, "s_electrons_gained_in_r²SCAN": 0.15, "in_the_perfect_film_in_r²SCAN": {"C_Q_MHz": 155, "η": 0.61}, "C_Q_MHz": {"r²SCAN": -319, "LAK": -332, "HSE06": -348}, "η": {"r²SCAN": 0.08, "LAK": 0.07, "HSE06": 0.06}}, {"nucleus": "⁷¹Ga of atom 43", "is": "a metal with a share of the trapped electrons", "neighbours": "O at 1.89, 1.90 and 1.93 Å; nearest metal In at 2.60 Å", "from_the_defect_Å": 2.55, "in_the_perfect_film": "O at 1.81, 1.84, 1.85 and 1.87 Å; nearest metal Ga at 2.87 Å", "moved_from_there_Å": 1.13, "s_electrons_gained_in_r²SCAN": 0.1, "in_the_perfect_film_in_r²SCAN": {"C_Q_MHz": 18.4, "η": 0.52}, "C_Q_MHz": {"r²SCAN": 27.6, "LAK": 28.5, "HSE06": 28.4}, "η": {"r²SCAN": 0.09, "LAK": 0.19, "HSE06": 0.13}}], "other_atoms_within_4_Å": {"columns": "the atom (and its neighbours), its distance from the defect in Å, C_Q in MHz in the perfect film in r²SCAN, the same here in r²SCAN, LAK and HSE06, and η here in r²SCAN", "rows": ["O 166 (InGa2) 1.64 4.29 3.67 3.53 3.87 0.44", "Ga 45 (4 O) 2.50 13.1 21.8 22.0 22.7 0.24", "In 15 (6 O) 2.54 217 229 226 239 0.37", "O 135 (InGa3) 2.63 3.34 3.52 3.41 3.60 0.82", "O 162 (InGa2) 2.69 3.70 5.41 5.04 5.62 0.04", "O 125 (In3Ga) 2.96 2.68 3.22 3.03 3.36 0.60", "Ga 27 (5 O) 2.96 11.0 9.3 9.3 9.6 0.61", "O 88 (Ga3) 2.97 6.10 6.08 5.67 6.28 0.25", "Ga 48 (4 O) 3.03 -10.9 -9.3 -9.3 -9.8 0.70", "Ga 24 (4 O) 3.21 10.5 10.1 10.1 10.3 0.66", "In 4 (6 O) 3.26 -184 164 163 170 0.78", "O 96 (InGa2) 3.28 5.38 5.16 4.80 5.40 0.56", "O 140 (In2Ga2) 3.30 3.89 3.77 3.63 3.83 0.75", "O 154 (InGaZn) 3.34 3.83 3.60 3.39 3.72 0.93", "O 128 (InGa2) 3.36 5.62 5.80 5.46 5.95 0.31", "In 20 (6 O) 3.67 330 309 308 325 0.66", "O 105 (In2Ga2) 3.67 -2.40 -2.50 -2.38 -2.60 0.78", "O 163 (In2Zn) 3.75 3.13 3.25 2.93 3.50 0.45", "Ga 28 (4 O) 3.76 11.5 11.1 11.2 11.4 0.44", "O 131 (InGa2, was InGa2Zn) 3.84 4.16 4.35 4.06 4.56 0.77"]}, "run_times": ["r²SCAN ground state, with core levels and field gradients, in VASP, 2 runs (174 to 175 atoms): 530 to 607 s each on 16 vCPUs (AMD EPYC, Intel Xeon).", "LAK ground state, with core levels and field gradients, in VASP (175 atoms): 634 s on 16 vCPUs (Intel Xeon).", "HSE06 ground state, with core levels and field gradients, in VASP (175 atoms): 3,538 s on 16 vCPUs (Intel Xeon)."]}